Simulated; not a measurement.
{"material": "amorphous La₀.₆Ga₀.₄O₁.₅ on 4H-SiC", "family": "amorphous insulators on GaN and silicon carbide", "design": {"channel": "4H-SiC", "host": "La", "guest": "Ga", "share": 0.4, "nitrogen": 0}, "what": "one periodic stack of amorphous La₀.₆Ga₀.₄O₁.₅ and 4H-SiC(0001), with two interfaces", "formula": "Ga15La23C120H24O69Si120", "method": "Quenched from the melt with the learned potential PET-MAD, and partly relaxed in r²SCAN with the channel's inner planes held. The barriers use this stack's line-up, HSE06 edges for the channel, and dielectric-dependent PBE0 edges for the vibrating glass. The channel is two mirrored halves, whose backs are capped with hydrogen and face each other across a gap.", "check_against_measurements": {"summary": "Barriers for holes were compared with 18 photoemission values from three groups, mostly of simple oxides on GaN. A change of insulator within one group's values was 0.63 eV off, against 1.03 eV for predicting no change, but among the metal oxides alone it was hardly better than predicting no change. Barriers for electrons failed the same check (1.6 eV off, no better than no change), and oxynitrides, the interface's own dipole and the other properties are unchecked.", "properties": {"barrier for holes": {"bar": "missed, with an error in a change of 0.63 eV, where 0.5 was allowed and predicting no change gives 1.03", "least_change_taken_as_resolved": "0.65 eV"}}, "failed": {"barrier for electrons": "an error in a change of 1.63 eV, against a bar of 0.50 and 1.60 for predicting no change"}}, "known_limit": "Against 12 measured cases on GaN and SiC, ten of this method's conduction edges were within about 0.8 eV, as often high as low. MgO's was about 3 eV too low, and that of an oxide of Al and Ti 1.5 eV too high. So a change in the barrier for electrons between insulators was no better than predicting none.", "caveats": ["By our own rule, a cell is partly crystallised if its cations' strongest Bragg peak is over half a perfect crystal's. Glassy ones have 0.15 to 0.4 of it, and some lie between.", "The hybrid's gaps of these glasses can miss those of real films by about 2 eV either way. Silica's is 9.9 eV against a measured 8.9 (Afanas'ev and Stesmans, 2000), and MgO's barriers on GaN are 2.3 eV for holes and 0.1 for electrons, against a measured 1.2 and 2.8 (Supardan and colleagues, 2019)."], "quench_ps": 13.8, "partly_crystallised": false, "strongest_bragg_peak_of_the_cations": 0.301, "barriers_ev": {"electrons": 0.999, "holes": 1.223}, "r2scan_gap_at_one_k_point_ev": 0.038, "largest_force_left_ev_angstrom": 0.57, "structure_from_learned_potential": {"lattice_angstrom": [[9.228, 5.328, 0.0], [-9.228, 5.328, 0.0], [0.0, 0.0, 46.199]], "sites_fractional": [["Si", 0.0031, 0.5034, 0.5961], ["Si", 0.1651, 0.8374, 0.5949], ["Si", 0.0019, 0.0099, 0.5927], ["Si", 0.1706, 0.3364, 0.5873], ["Si", 0.3355, 0.6683, 0.5937], ["Si", 0.3337, 0.1688, 0.5928], ["Si", 0.5013, 0.499, 0.5937], ["Si", 0.6685, 0.8345, 0.5952], ["Si", 0.4986, 0.0007, 0.5932], ["Si", 0.666, 0.3336, 0.5927], ["Si", 0.8315, 0.6667, 0.5954], ["Si", 0.8305, 0.167, 0.5932], ["C", 0.167, 0.6689, 0.5807], ["C", 0.3324, 0.001, 0.5795], ["C", 0.1701, 0.1697, 0.5779], ["C", 0.3366, 0.5035, 0.5787], ["C", 0.5018, 0.8352, 0.5802], ["C", 0.5006, 0.3337, 0.5788], ["C", 0.667, 0.6677, 0.5802], ["C", 0.8318, 0.0019, 0.5794], ["C", 0.6657, 0.1671, 0.579], ["C", 0.8357, 0.5012, 0.5809], ["C", 0.998, 0.8367, 0.5807], ["C", 0.0003, 0.3354, 0.58], ["Si", 0.1664, 0.6672, 0.5396], ["Si", 0.333, 0.9997, 0.5389], ["Si", 0.1674, 0.1667, 0.5377], ["Si", 0.3343, 0.5009, 0.5381], ["Si", 0.5004, 0.8337, 0.5392], ["Si", 0.5003, 0.3334, 0.5386], ["Si", 0.6672, 0.6672, 0.5394], ["Si", 0.8323, 0.9995, 0.5389], ["Si", 0.6661, 0.1663, 0.5386], ["Si", 0.8341, 0.5008, 0.5395], ["Si", 0.9992, 0.8334, 0.5395], ["Si", 0.9997, 0.3339, 0.5386], ["C", 0.1667, 0.5, 0.5252], ["C", 0.3333, 0.8333, 0.5252], ["C", 0.1667, 1.0, 0.5252], ["C", 0.3333, 0.3333, 0.5252], ["C", 0.5, 0.6667, 0.5252], ["C", 0.5, 0.1667, 0.5252], ["C", 0.6667, 0.5, 0.5252], ["C", 0.8333, 0.8333, 0.5252], ["C", 0.6667, 1.0, 0.5252], ["C", 0.8333, 0.3333, 0.5252], ["C", 0.0, 0.6667, 0.5252], ["C", 0.0, 0.1667, 0.5252], ["Si", 0.1667, 0.5, 0.4842], ["Si", 0.3333, 0.8333, 0.4842], ["Si", 0.1667, 1.0, 0.4842], ["Si", 0.3333, 0.3333, 0.4842], ["Si", 0.5, 0.6667, 0.4842], ["Si", 0.5, 0.1667, 0.4842], ["Si", 0.6667, 0.5, 0.4842], ["Si", 0.8333, 0.8333, 0.4842], ["Si", 0.6667, 1.0, 0.4842], ["Si", 0.8333, 0.3333, 0.4842], ["Si", 0.0, 0.6667, 0.4842], ["Si", 0.0, 0.1667, 0.4842], ["C", 0.1667, 0.6667, 0.4705], ["C", 0.3333, 0.0, 0.4705], ["C", 0.1667, 0.1667, 0.4705], ["C", 0.3333, 0.5, 0.4705], ["C", 0.5, 0.8333, 0.4705], ["C", 0.5, 0.3333, 0.4705], ["C", 0.6667, 0.6667, 0.4705], ["C", 0.8333, 0.0, 0.4705], ["C", 0.6667, 0.1667, 0.4705], ["C", 0.8333, 0.5, 0.4705], ["C", 0.0, 0.8333, 0.4705], ["C", 0.0, 0.3333, 0.4705], ["Si", 0.1667, 0.6667, 0.4297], ["Si", 0.3333, 0.0, 0.4297], ["Si", 0.1667, 0.1667, 0.4297], ["Si", 0.3333, 0.5, 0.4297], ["Si", 0.5, 0.8333, 0.4297], ["Si", 0.5, 0.3333, 0.4297], ["Si", 0.6667, 0.6667, 0.4297], ["Si", 0.8333, 0.0, 0.4297], ["Si", 0.6667, 0.1667, 0.4297], ["Si", 0.8333, 0.5, 0.4297], ["Si", 0.0, 0.8333, 0.4297], ["Si", 0.0, 0.3333, 0.4297], ["C", 1.0, 0.5, 0.4162], ["C", 0.1667, 0.8333, 0.4162], ["C", 0.0, 0.0, 0.4162], ["C", 0.1667, 0.3333, 0.4162], ["C", 0.3333, 0.6667, 0.4162], ["C", 0.3333, 0.1667, 0.4162], ["C", 0.5, 0.5, 0.4162], ["C", 0.6667, 0.8333, 0.4162], ["C", 0.5, 1.0, 0.4162], ["C", 0.6667, 0.3333, 0.4162], ["C", 0.8333, 0.6667, 0.4162], ["C", 0.8333, 0.1667, 0.4162], ["Si", 1.0, 0.5, 0.3752], ["Si", 0.1667, 0.8333, 0.3752], ["Si", 0.0, 0.0, 0.3752], ["Si", 0.1667, 0.3333, 0.3752], ["Si", 0.3333, 0.6667, 0.3752], ["Si", 0.3333, 0.1667, 0.3752], ["Si", 0.5, 0.5, 0.3752], ["Si", 0.6667, 0.8333, 0.3752], ["Si", 0.5, 1.0, 0.3752], ["Si", 0.6667, 0.3333, 0.3752], ["Si", 0.8333, 0.6667, 0.3752], ["Si", 0.8333, 0.1667, 0.3752], ["C", 0.1667, 0.6667, 0.3615], ["C", 0.3333, 0.0, 0.3615], ["C", 0.1667, 0.1667, 0.3615], ["C", 0.3333, 0.5, 0.3615], ["C", 0.5, 0.8333, 0.3615], ["C", 0.5, 0.3333, 0.3615], ["C", 0.6667, 0.6667, 0.3615], ["C", 0.8333, 0.0, 0.3615], ["C", 0.6667, 0.1667, 0.3615], ["C", 0.8333, 0.5, 0.3615], ["C", 0.0, 0.8333, 0.3615], ["C", 0.0, 0.3333, 0.3615], ["H", 0.1667, 0.6667, 0.3384], ["H", 0.3333, 0.0, 0.3384], ["H", 0.1667, 0.1667, 0.3384], ["H", 0.3333, 0.5, 0.3384], ["H", 0.5, 0.8333, 0.3384], ["H", 0.5, 0.3333, 0.3384], ["H", 0.6667, 0.6667, 0.3384], ["H", 0.8333, 0.0, 0.3384], ["H", 0.6667, 0.1667, 0.3384], ["H", 0.8333, 0.5, 0.3384], ["H", 0.0, 0.8333, 0.3384], ["H", 0.0, 0.3333, 0.3384], ["Si", 0.9975, 0.4987, 0.9989], ["Si", 0.1689, 0.8384, 0.0007], ["Si", 0.0089, 0.008, 0.0005], ["Si", 0.1664, 0.339, 0.0003], ["Si", 0.3299, 0.6694, 0.9986], ["Si", 0.3354, 0.1747, 0.0012], ["Si", 0.4971, 0.5041, 0.9995], ["Si", 0.6664, 0.8344, 0.9987], ["Si", 0.5029, 0.0042, 0.9995], ["Si", 0.6674, 0.3358, 0.9995], ["Si", 0.8354, 0.671, 0.9981], ["Si", 0.8368, 0.1653, 0.0001], ["C", 0.1644, 0.6686, 0.0132], ["C", 0.3361, 0.0051, 0.0138], ["C", 0.1703, 0.1739, 0.0148], ["C", 0.3327, 0.5053, 0.0137], ["C", 0.4999, 0.8358, 0.0127], ["C", 0.5023, 0.3389, 0.0137], ["C", 0.6675, 0.6689, 0.0128], ["C", 0.8354, 0.9985, 0.0135], ["C", 0.6691, 0.1689, 0.0133], ["C", 0.833, 0.5032, 0.013], ["C", 0.0015, 0.8363, 0.0134], ["C", 0.999, 0.3346, 0.014], ["Si", 0.1661, 0.6666, 0.0541], ["Si", 0.334, 0.0008, 0.0545], ["Si", 0.1672, 0.168, 0.0549], ["Si", 0.3333, 0.5012, 0.0543], ["Si", 0.5, 0.8335, 0.0539], ["Si", 0.5006, 0.3346, 0.0544], ["Si", 0.667, 0.667, 0.0538], ["Si", 0.8335, 0.9993, 0.0542], ["Si", 0.6671, 0.1671, 0.0541], ["Si", 0.8333, 0.5007, 0.0539], ["Si", 0.9997, 0.8333, 0.0543], ["Si", 0.9997, 0.3337, 0.0544], ["C", 0.1667, 0.5, 0.068], ["C", 0.3333, 0.8333, 0.068], ["C", 0.1667, 1.0, 0.068], ["C", 0.3333, 0.3333, 0.068], ["C", 0.5, 0.6667, 0.068], ["C", 0.5, 0.1667, 0.068], ["C", 0.6667, 0.5, 0.068], ["C", 0.8333, 0.8333, 0.068], ["C", 0.6667, 1.0, 0.068], ["C", 0.8333, 0.3333, 0.068], ["C", 0.0, 0.6667, 0.068], ["C", 0.0, 0.1667, 0.068], ["Si", 0.1667, 0.5, 0.109], ["Si", 0.3333, 0.8333, 0.109], ["Si", 0.1667, 1.0, 0.109], ["Si", 0.3333, 0.3333, 0.109], ["Si", 0.5, 0.6667, 0.109], ["Si", 0.5, 0.1667, 0.109], ["Si", 0.6667, 0.5, 0.109], ["Si", 0.8333, 0.8333, 0.109], ["Si", 0.6667, 1.0, 0.109], ["Si", 0.8333, 0.3333, 0.109], ["Si", 0.0, 0.6667, 0.109], ["Si", 0.0, 0.1667, 0.109], ["C", 0.1667, 0.6667, 0.1227], ["C", 0.3333, 0.0, 0.1227], ["C", 0.1667, 0.1667, 0.1227], ["C", 0.3333, 0.5, 0.1227], ["C", 0.5, 0.8333, 0.1227], ["C", 0.5, 0.3333, 0.1227], ["C", 0.6667, 0.6667, 0.1227], ["C", 0.8333, 0.0, 0.1227], ["C", 0.6667, 0.1667, 0.1227], ["C", 0.8333, 0.5, 0.1227], ["C", 0.0, 0.8333, 0.1227], ["C", 0.0, 0.3333, 0.1227], ["Si", 0.1667, 0.6667, 0.1635], ["Si", 0.3333, 0.0, 0.1635], ["Si", 0.1667, 0.1667, 0.1635], ["Si", 0.3333, 0.5, 0.1635], ["Si", 0.5, 0.8333, 0.1635], ["Si", 0.5, 0.3333, 0.1635], ["Si", 0.6667, 0.6667, 0.1635], ["Si", 0.8333, 0.0, 0.1635], ["Si", 0.6667, 0.1667, 0.1635], ["Si", 0.8333, 0.5, 0.1635], ["Si", 0.0, 0.8333, 0.1635], ["Si", 0.0, 0.3333, 0.1635], ["C", 1.0, 0.5, 0.177], ["C", 0.1667, 0.8333, 0.177], ["C", 0.0, 0.0, 0.177], ["C", 0.1667, 0.3333, 0.177], ["C", 0.3333, 0.6667, 0.177], ["C", 0.3333, 0.1667, 0.177], ["C", 0.5, 0.5, 0.177], ["C", 0.6667, 0.8333, 0.177], ["C", 0.5, 1.0, 0.177], ["C", 0.6667, 0.3333, 0.177], ["C", 0.8333, 0.6667, 0.177], ["C", 0.8333, 0.1667, 0.177], ["Si", 1.0, 0.5, 0.218], ["Si", 0.1667, 0.8333, 0.218], ["Si", 0.0, 0.0, 0.218], ["Si", 0.1667, 0.3333, 0.218], ["Si", 0.3333, 0.6667, 0.218], ["Si", 0.3333, 0.1667, 0.218], ["Si", 0.5, 0.5, 0.218], ["Si", 0.6667, 0.8333, 0.218], ["Si", 0.5, 1.0, 0.218], ["Si", 0.6667, 0.3333, 0.218], ["Si", 0.8333, 0.6667, 0.218], ["Si", 0.8333, 0.1667, 0.218], ["C", 0.1667, 0.6667, 0.2317], ["C", 0.3333, 0.0, 0.2317], ["C", 0.1667, 0.1667, 0.2317], ["C", 0.3333, 0.5, 0.2317], ["C", 0.5, 0.8333, 0.2317], ["C", 0.5, 0.3333, 0.2317], ["C", 0.6667, 0.6667, 0.2317], ["C", 0.8333, 0.0, 0.2317], ["C", 0.6667, 0.1667, 0.2317], ["C", 0.8333, 0.5, 0.2317], ["C", 0.0, 0.8333, 0.2317], ["C", 0.0, 0.3333, 0.2317], ["H", 0.1667, 0.6667, 0.2548], ["H", 0.3333, 0.0, 0.2548], ["H", 0.1667, 0.1667, 0.2548], ["H", 0.3333, 0.5, 0.2548], ["H", 0.5, 0.8333, 0.2548], ["H", 0.5, 0.3333, 0.2548], ["H", 0.6667, 0.6667, 0.2548], ["H", 0.8333, 0.0, 0.2548], ["H", 0.6667, 0.1667, 0.2548], ["H", 0.8333, 0.5, 0.2548], ["H", 0.0, 0.8333, 0.2548], ["H", 0.0, 0.3333, 0.2548], ["O", 0.9908, 0.4917, 0.9641], ["La", 0.7785, 0.4687, 0.6692], ["O", 0.2921, 0.3484, 0.8454], ["O", 0.8205, 0.6779, 0.7909], ["O", 0.4692, 0.4228, 0.7659], ["O", 0.9315, 0.4539, 0.7985], ["O", 0.3202, 0.6741, 0.9636], ["La", 0.1472, 0.4664, 0.7297], ["Ga", 0.0029, 0.8099, 0.7755], ["O", 0.8266, 0.6598, 0.6305], ["La", 0.4187, 0.9969, 0.8018], ["La", 0.6824, 0.6353, 0.7337], ["La", 0.1386, 0.8851, 0.8538], ["O", 0.0354, 0.0245, 0.9657], ["O", 0.2683, 0.0958, 0.819], ["O", 0.4207, 0.6243, 0.7382], ["O", 0.5663, 0.4735, 0.6951], ["O", 0.6973, 0.3721, 0.7401], ["O", 0.941, 0.1005, 0.681], ["O", 0.0095, 0.4955, 0.6313], ["O", 0.3269, 0.0482, 0.9112], ["Ga", 0.5722, 0.3199, 0.7715], ["O", 0.9178, 0.2648, 0.7525], ["La", 0.3711, 0.2271, 0.7165], ["O", 0.3374, 0.1769, 0.9655], ["O", 0.4232, 0.1374, 0.7598], ["O", 0.1581, 0.9952, 0.7021], ["La", 0.4703, 0.7299, 0.9255], ["La", 0.6844, 0.0192, 0.6661], ["O", 0.2232, 0.7396, 0.7187], ["Ga", 0.0965, 0.807, 0.7143], ["O", 0.1597, 0.7857, 0.7801], ["La", 0.218, 0.7113, 0.6636], ["O", 0.8397, 0.1508, 0.9654], ["O", 0.9885, 0.689, 0.6826], ["O", 0.5273, 0.1821, 0.6824], ["O", 0.6141, 0.0062, 0.9043], ["Ga", 0.346, 0.5106, 0.8667], ["La", 0.1662, 0.2206, 0.7951], ["Ga", 0.8517, 0.2538, 0.791], ["Ga", 0.8163, 0.7313, 0.8732], ["O", 0.161, 0.8411, 0.6297], ["O", 0.8319, 0.1773, 0.6281], ["O", 0.895, 0.8843, 0.8479], ["O", 0.4705, 0.8239, 0.6837], ["O", 0.4878, 0.5036, 0.9645], ["O", 0.857, 0.4887, 0.9132], ["O", 0.0196, 0.6678, 0.8322], ["La", 0.8666, 0.9054, 0.9326], ["O", 0.7402, 0.7948, 0.6921], ["O", 0.613, 0.8993, 0.8419], ["Ga", 0.1305, 0.6222, 0.8032], ["O", 0.6639, 0.3326, 0.9641], ["O", 0.3069, 0.7814, 0.9003], ["O", 0.5184, 0.6733, 0.8043], ["La", 0.4661, 0.2815, 0.8485], ["La", 0.0786, 0.6688, 0.929], ["Ga", 0.4057, 0.5555, 0.7757], ["La", 0.7633, 0.2328, 0.9305], ["O", 0.6746, 0.839, 0.6303], ["O", 0.4984, 0.0115, 0.9636], ["O", 0.3409, 0.6582, 0.6283], ["O", 0.3039, 0.7562, 0.823], ["La", 0.8237, 0.0827, 0.8636], ["O", 0.3539, 0.4726, 0.9048], ["O", 0.684, 0.7107, 0.9017], ["La", 0.5058, 0.6259, 0.6665], ["O", 0.0074, 0.9858, 0.7797], ["O", 0.1815, 0.856, 0.9649], ["O", 0.4986, 0.0109, 0.6287], ["O", 0.1737, 0.2546, 0.7389], ["O", 0.7493, 0.5496, 0.8541], ["La", 0.2038, 0.2444, 0.9288], ["O", 0.6527, 0.3213, 0.628], ["O", 0.0173, 0.0499, 0.6266], ["O", 0.8413, 0.6803, 0.9626], ["Ga", 0.481, 0.1647, 0.6452], ["O", 0.9715, 0.1205, 0.9061], ["La", 0.4866, 0.8672, 0.7316], ["Ga", 0.4378, 0.9783, 0.8912], ["O", 0.2111, 0.5005, 0.7845], ["O", 0.7058, 0.8576, 0.753], ["Ga", 0.7753, 0.4213, 0.8778], ["O", 0.6956, 0.0728, 0.7164], ["Ga", 0.7815, 0.2663, 0.7262], ["La", 0.7603, 0.8827, 0.8018], ["O", 0.2299, 0.4893, 0.6818], ["O", 0.637, 0.365, 0.8091], ["Ga", 0.4471, 0.724, 0.8373], ["O", 0.9027, 0.3666, 0.6949], ["O", 0.9839, 0.794, 0.8966], ["O", 0.6598, 0.1084, 0.7898], ["O", 0.9444, 0.7786, 0.7372], ["Ga", 0.3421, 0.0211, 0.9492], ["La", 0.6383, 0.4939, 0.9315], ["La", 0.0595, 0.2992, 0.6536], ["O", 0.9331, 0.1656, 0.8137], ["Ga", 0.8274, 0.5418, 0.8152], ["O", 0.493, 0.4897, 0.628], ["La", 0.9512, 0.8776, 0.6617], ["La", 0.9268, 0.0382, 0.7293], ["O", 0.8226, 0.2878, 0.8697], ["O", 0.1656, 0.3417, 0.9655], ["O", 0.5843, 0.3247, 0.8931], ["O", 0.3307, 0.1688, 0.6279], ["O", 0.6615, 0.8306, 0.9633], ["O", 0.4143, 0.0343, 0.855]]}, "structure_after_r2scan": {"lattice_angstrom": [[9.228, 5.328, 0.0], [-9.228, 5.328, 0.0], [0.0, 0.0, 46.199]], "sites_fractional": [["Si", 0.001, 0.4998, 0.5963], ["Si", 0.1642, 0.8342, 0.5955], ["Si", 0.9994, 0.0072, 0.5935], ["Si", 0.1676, 0.3329, 0.5842], ["Si", 0.3336, 0.6645, 0.5942], ["Si", 0.332, 0.1661, 0.5927], ["Si", 0.5009, 0.4953, 0.5936], ["Si", 0.6668, 0.8309, 0.5961], ["Si", 0.4955, 0.9967, 0.5928], ["Si", 0.6625, 0.3287, 0.5935], ["Si", 0.8309, 0.6632, 0.5948], ["Si", 0.8251, 0.1606, 0.5932], ["C", 0.1651, 0.6655, 0.5809], ["C", 0.3295, 0.9976, 0.5794], ["C", 0.1674, 0.1663, 0.5781], ["C", 0.3347, 0.4996, 0.5789], ["C", 0.4993, 0.8309, 0.5804], ["C", 0.4987, 0.3302, 0.5787], ["C", 0.665, 0.6644, 0.5802], ["C", 0.8292, 0.9973, 0.5795], ["C", 0.6624, 0.1635, 0.5789], ["C", 0.8326, 0.4961, 0.5809], ["C", 0.9968, 0.8343, 0.5809], ["C", 0.9973, 0.3306, 0.5805], ["Si", 0.1664, 0.6673, 0.5398], ["Si", 0.3329, 0.9995, 0.539], ["Si", 0.1672, 0.166, 0.5374], ["Si", 0.3347, 0.5009, 0.5379], ["Si", 0.5003, 0.8334, 0.5395], ["Si", 0.5006, 0.3331, 0.5387], ["Si", 0.6671, 0.6669, 0.5395], ["Si", 0.8317, 0.9985, 0.5391], ["Si", 0.6656, 0.1659, 0.5387], ["Si", 0.8335, 0.4999, 0.5397], ["Si", 0.9992, 0.8334, 0.5397], ["Si", 0.999, 0.3332, 0.5383], ["C", 0.1667, 0.5, 0.5252], ["C", 0.3333, 0.8333, 0.5252], ["C", 0.1667, 1.0, 0.5252], ["C", 0.3333, 0.3333, 0.5252], ["C", 0.5, 0.6667, 0.5252], ["C", 0.5, 0.1667, 0.5252], ["C", 0.6667, 0.5, 0.5252], ["C", 0.8333, 0.8333, 0.5252], ["C", 0.6667, 1.0, 0.5252], ["C", 0.8333, 0.3333, 0.5252], ["C", 0.0, 0.6667, 0.5252], ["C", 0.0, 0.1667, 0.5252], ["Si", 0.1667, 0.5, 0.4842], ["Si", 0.3333, 0.8333, 0.4842], ["Si", 0.1667, 1.0, 0.4842], ["Si", 0.3333, 0.3333, 0.4842], ["Si", 0.5, 0.6667, 0.4842], ["Si", 0.5, 0.1667, 0.4842], ["Si", 0.6667, 0.5, 0.4842], ["Si", 0.8333, 0.8333, 0.4842], ["Si", 0.6667, 1.0, 0.4842], ["Si", 0.8333, 0.3333, 0.4842], ["Si", 0.0, 0.6667, 0.4842], ["Si", 0.0, 0.1667, 0.4842], ["C", 0.1667, 0.6667, 0.4705], ["C", 0.3333, 0.0, 0.4705], ["C", 0.1667, 0.1667, 0.4705], ["C", 0.3333, 0.5, 0.4705], ["C", 0.5, 0.8333, 0.4705], ["C", 0.5, 0.3333, 0.4705], ["C", 0.6667, 0.6667, 0.4705], ["C", 0.8333, 0.0, 0.4705], ["C", 0.6667, 0.1667, 0.4705], ["C", 0.8333, 0.5, 0.4705], ["C", 0.0, 0.8333, 0.4705], ["C", 0.0, 0.3333, 0.4705], ["Si", 0.1667, 0.6667, 0.4297], ["Si", 0.3333, 0.0, 0.4297], ["Si", 0.1667, 0.1667, 0.4297], ["Si", 0.3333, 0.5, 0.4297], ["Si", 0.5, 0.8333, 0.4297], ["Si", 0.5, 0.3333, 0.4297], ["Si", 0.6667, 0.6667, 0.4297], ["Si", 0.8333, 0.0, 0.4297], ["Si", 0.6667, 0.1667, 0.4297], ["Si", 0.8333, 0.5, 0.4297], ["Si", 0.0, 0.8333, 0.4297], ["Si", 0.0, 0.3333, 0.4297], ["C", 1.0, 0.5, 0.4162], ["C", 0.1667, 0.8333, 0.4162], ["C", 0.0, 0.0, 0.4162], ["C", 0.1667, 0.3333, 0.4162], ["C", 0.3333, 0.6667, 0.4162], ["C", 0.3333, 0.1667, 0.4162], ["C", 0.5, 0.5, 0.4162], ["C", 0.6667, 0.8333, 0.4162], ["C", 0.5, 1.0, 0.4162], ["C", 0.6667, 0.3333, 0.4162], ["C", 0.8333, 0.6667, 0.4162], ["C", 0.8333, 0.1667, 0.4162], ["Si", 1.0, 0.5, 0.3752], ["Si", 0.1667, 0.8333, 0.3752], ["Si", 0.0, 0.0, 0.3752], ["Si", 0.1667, 0.3333, 0.3752], ["Si", 0.3333, 0.6667, 0.3752], ["Si", 0.3333, 0.1667, 0.3752], ["Si", 0.5, 0.5, 0.3752], ["Si", 0.6667, 0.8333, 0.3752], ["Si", 0.5, 1.0, 0.3752], ["Si", 0.6667, 0.3333, 0.3752], ["Si", 0.8333, 0.6667, 0.3752], ["Si", 0.8333, 0.1667, 0.3752], ["C", 0.1667, 0.6667, 0.3615], ["C", 0.3333, 0.0, 0.3615], ["C", 0.1667, 0.1667, 0.3615], ["C", 0.3333, 0.5, 0.3615], ["C", 0.5, 0.8333, 0.3615], ["C", 0.5, 0.3333, 0.3615], ["C", 0.6667, 0.6667, 0.3615], ["C", 0.8333, 0.0, 0.3615], ["C", 0.6667, 0.1667, 0.3615], ["C", 0.8333, 0.5, 0.3615], ["C", 0.0, 0.8333, 0.3615], ["C", 0.0, 0.3333, 0.3615], ["H", 0.1667, 0.6667, 0.3384], ["H", 0.3333, 0.0, 0.3384], ["H", 0.1667, 0.1667, 0.3384], ["H", 0.3333, 0.5, 0.3384], ["H", 0.5, 0.8333, 0.3384], ["H", 0.5, 0.3333, 0.3384], ["H", 0.6667, 0.6667, 0.3384], ["H", 0.8333, 0.0, 0.3384], ["H", 0.6667, 0.1667, 0.3384], ["H", 0.8333, 0.5, 0.3384], ["H", 0.0, 0.8333, 0.3384], ["H", 0.0, 0.3333, 0.3384], ["Si", 0.0002, 0.4995, 0.9996], ["Si", 0.1688, 0.8369, 0.0007], ["Si", 0.0072, 0.0065, 0.9998], ["Si", 0.1686, 0.3394, 0.9997], ["Si", 0.3311, 0.6695, 0.9989], ["Si", 0.3354, 0.1725, 0.9999], ["Si", 0.5004, 0.5045, 0.9985], ["Si", 0.6674, 0.8342, 0.9984], ["Si", 0.5041, 0.0039, 0.9994], ["Si", 0.6694, 0.3338, 0.9989], ["Si", 0.8361, 0.6688, 0.9977], ["Si", 0.8375, 0.1668, 0.9997], ["C", 0.1648, 0.6679, 0.014], ["C", 0.3356, 0.0036, 0.0136], ["C", 0.1696, 0.1715, 0.0141], ["C", 0.3342, 0.5039, 0.0136], ["C", 0.5002, 0.8347, 0.0129], ["C", 0.5016, 0.3363, 0.013], ["C", 0.6679, 0.6672, 0.0129], ["C", 0.8346, 0.9978, 0.0135], ["C", 0.6688, 0.1672, 0.0136], ["C", 0.8321, 0.5008, 0.0133], ["C", 0.0002, 0.8344, 0.0133], ["C", 0.9999, 0.3331, 0.0143], ["Si", 0.1668, 0.6671, 0.0543], ["Si", 0.3344, 0.0012, 0.0543], ["Si", 0.1676, 0.1681, 0.0544], ["Si", 0.3341, 0.5013, 0.054], ["Si", 0.5007, 0.834, 0.0538], ["Si", 0.5008, 0.3346, 0.0539], ["Si", 0.6676, 0.6673, 0.0537], ["Si", 0.8338, 0.9997, 0.054], ["Si", 0.6675, 0.1672, 0.0541], ["Si", 0.8335, 0.5008, 0.0539], ["Si", 0.9998, 0.8334, 0.054], ["Si", 0.0004, 0.3338, 0.0544], ["C", 0.1667, 0.5, 0.068], ["C", 0.3333, 0.8333, 0.068], ["C", 0.1667, 1.0, 0.068], ["C", 0.3333, 0.3333, 0.068], ["C", 0.5, 0.6667, 0.068], ["C", 0.5, 0.1667, 0.068], ["C", 0.6667, 0.5, 0.068], ["C", 0.8333, 0.8333, 0.068], ["C", 0.6667, 1.0, 0.068], ["C", 0.8333, 0.3333, 0.068], ["C", 0.0, 0.6667, 0.068], ["C", 0.0, 0.1667, 0.068], ["Si", 0.1667, 0.5, 0.109], ["Si", 0.3333, 0.8333, 0.109], ["Si", 0.1667, 1.0, 0.109], ["Si", 0.3333, 0.3333, 0.109], ["Si", 0.5, 0.6667, 0.109], ["Si", 0.5, 0.1667, 0.109], ["Si", 0.6667, 0.5, 0.109], ["Si", 0.8333, 0.8333, 0.109], ["Si", 0.6667, 1.0, 0.109], ["Si", 0.8333, 0.3333, 0.109], ["Si", 0.0, 0.6667, 0.109], ["Si", 0.0, 0.1667, 0.109], ["C", 0.1667, 0.6667, 0.1227], ["C", 0.3333, 0.0, 0.1227], ["C", 0.1667, 0.1667, 0.1227], ["C", 0.3333, 0.5, 0.1227], ["C", 0.5, 0.8333, 0.1227], ["C", 0.5, 0.3333, 0.1227], ["C", 0.6667, 0.6667, 0.1227], ["C", 0.8333, 0.0, 0.1227], ["C", 0.6667, 0.1667, 0.1227], ["C", 0.8333, 0.5, 0.1227], ["C", 0.0, 0.8333, 0.1227], ["C", 0.0, 0.3333, 0.1227], ["Si", 0.1667, 0.6667, 0.1635], ["Si", 0.3333, 0.0, 0.1635], ["Si", 0.1667, 0.1667, 0.1635], ["Si", 0.3333, 0.5, 0.1635], ["Si", 0.5, 0.8333, 0.1635], ["Si", 0.5, 0.3333, 0.1635], ["Si", 0.6667, 0.6667, 0.1635], ["Si", 0.8333, 0.0, 0.1635], ["Si", 0.6667, 0.1667, 0.1635], ["Si", 0.8333, 0.5, 0.1635], ["Si", 0.0, 0.8333, 0.1635], ["Si", 0.0, 0.3333, 0.1635], ["C", 1.0, 0.5, 0.177], ["C", 0.1667, 0.8333, 0.177], ["C", 0.0, 0.0, 0.177], ["C", 0.1667, 0.3333, 0.177], ["C", 0.3333, 0.6667, 0.177], ["C", 0.3333, 0.1667, 0.177], ["C", 0.5, 0.5, 0.177], ["C", 0.6667, 0.8333, 0.177], ["C", 0.5, 1.0, 0.177], ["C", 0.6667, 0.3333, 0.177], ["C", 0.8333, 0.6667, 0.177], ["C", 0.8333, 0.1667, 0.177], ["Si", 1.0, 0.5, 0.218], ["Si", 0.1667, 0.8333, 0.218], ["Si", 0.0, 0.0, 0.218], ["Si", 0.1667, 0.3333, 0.218], ["Si", 0.3333, 0.6667, 0.218], ["Si", 0.3333, 0.1667, 0.218], ["Si", 0.5, 0.5, 0.218], ["Si", 0.6667, 0.8333, 0.218], ["Si", 0.5, 1.0, 0.218], ["Si", 0.6667, 0.3333, 0.218], ["Si", 0.8333, 0.6667, 0.218], ["Si", 0.8333, 0.1667, 0.218], ["C", 0.1667, 0.6667, 0.2317], ["C", 0.3333, 0.0, 0.2317], ["C", 0.1667, 0.1667, 0.2317], ["C", 0.3333, 0.5, 0.2317], ["C", 0.5, 0.8333, 0.2317], ["C", 0.5, 0.3333, 0.2317], ["C", 0.6667, 0.6667, 0.2317], ["C", 0.8333, 0.0, 0.2317], ["C", 0.6667, 0.1667, 0.2317], ["C", 0.8333, 0.5, 0.2317], ["C", 0.0, 0.8333, 0.2317], ["C", 0.0, 0.3333, 0.2317], ["H", 0.1667, 0.6667, 0.2548], ["H", 0.3333, 0.0, 0.2548], ["H", 0.1667, 0.1667, 0.2548], ["H", 0.3333, 0.5, 0.2548], ["H", 0.5, 0.8333, 0.2548], ["H", 0.5, 0.3333, 0.2548], ["H", 0.6667, 0.6667, 0.2548], ["H", 0.8333, 0.0, 0.2548], ["H", 0.6667, 0.1667, 0.2548], ["H", 0.8333, 0.5, 0.2548], ["H", 0.0, 0.8333, 0.2548], ["H", 0.0, 0.3333, 0.2548], ["O", 0.9951, 0.4925, 0.9654], ["La", 0.7684, 0.4753, 0.6692], ["O", 0.2959, 0.2995, 0.8476], ["O", 0.796, 0.6324, 0.7963], ["O", 0.4186, 0.364, 0.7735], ["O", 0.9007, 0.4101, 0.7965], ["O", 0.3188, 0.6719, 0.9643], ["La", 0.133, 0.4392, 0.7316], ["Ga", 0.9732, 0.7488, 0.7774], ["O", 0.8275, 0.6522, 0.6296], ["La", 0.3843, 0.9269, 0.8049], ["La", 0.6486, 0.5682, 0.7366], ["La", 0.1142, 0.8141, 0.8523], ["O", 0.0264, 0.0178, 0.9649], ["O", 0.2427, 0.0266, 0.8227], ["O", 0.3926, 0.5747, 0.7394], ["O", 0.5021, 0.4097, 0.6995], ["O", 0.6493, 0.3158, 0.7413], ["O", 0.9032, 0.056, 0.6822], ["O", 0.0074, 0.4873, 0.6312], ["O", 0.3169, 0.0043, 0.9102], ["Ga", 0.5611, 0.2316, 0.7764], ["O", 0.8956, 0.2391, 0.7494], ["La", 0.3499, 0.1825, 0.7198], ["O", 0.3333, 0.1685, 0.964], ["O", 0.3773, 0.0806, 0.7657], ["O", 0.1037, 0.9483, 0.7077], ["La", 0.4616, 0.686, 0.9271], ["La", 0.6546, 0.0047, 0.6664], ["O", 0.2142, 0.7184, 0.7221], ["Ga", 0.07, 0.7639, 0.7167], ["O", 0.1188, 0.7328, 0.7948], ["La", 0.2146, 0.6958, 0.6641], ["O", 0.8377, 0.1535, 0.9653], ["O", 0.9939, 0.6691, 0.6814], ["O", 0.4874, 0.1276, 0.6827], ["O", 0.5984, 0.9571, 0.9043], ["Ga", 0.3648, 0.4698, 0.8663], ["La", 0.1798, 0.1658, 0.7942], ["Ga", 0.8357, 0.2146, 0.7887], ["Ga", 0.7947, 0.6971, 0.8732], ["O", 0.1599, 0.8343, 0.6302], ["O", 0.8163, 0.1638, 0.6279], ["O", 0.8731, 0.8446, 0.8472], ["O", 0.4666, 0.7889, 0.6857], ["O", 0.4978, 0.5074, 0.9635], ["O", 0.8733, 0.4549, 0.911], ["O", 0.9593, 0.5535, 0.8436], ["La", 0.8576, 0.8816, 0.9317], ["O", 0.7299, 0.6816, 0.6895], ["O", 0.5911, 0.8626, 0.8398], ["Ga", 0.0947, 0.5501, 0.8095], ["O", 0.6664, 0.3253, 0.964], ["O", 0.2905, 0.7261, 0.9003], ["O", 0.4863, 0.6716, 0.7985], ["La", 0.4624, 0.2206, 0.8555], ["La", 0.0778, 0.6555, 0.9295], ["Ga", 0.3733, 0.5082, 0.7776], ["La", 0.7357, 0.1934, 0.9276], ["O", 0.6723, 0.8335, 0.6312], ["O", 0.4999, 0.0118, 0.9637], ["O", 0.3373, 0.6467, 0.6285], ["O", 0.2604, 0.6875, 0.8317], ["La", 0.8016, 0.045, 0.8614], ["O", 0.37, 0.4337, 0.905], ["O", 0.6733, 0.6906, 0.9027], ["La", 0.4814, 0.583, 0.6692], ["O", 0.9944, 0.9321, 0.7772], ["O", 0.1783, 0.8498, 0.9651], ["O", 0.4884, 0.0013, 0.6282], ["O", 0.1504, 0.2192, 0.7398], ["O", 0.7069, 0.5079, 0.8581], ["La", 0.1799, 0.2232, 0.9287], ["O", 0.6435, 0.3115, 0.629], ["O", 0.0147, 0.0469, 0.6273], ["O", 0.8391, 0.671, 0.9623], ["Ga", 0.4679, 0.1528, 0.6455], ["O", 0.9482, 0.1002, 0.9055], ["La", 0.4765, 0.8261, 0.734], ["Ga", 0.4189, 0.9201, 0.8919], ["O", 0.1803, 0.456, 0.7877], ["O", 0.6946, 0.8102, 0.7509], ["Ga", 0.8043, 0.4131, 0.8744], ["O", 0.6667, 0.037, 0.7177], ["Ga", 0.7515, 0.2324, 0.7247], ["La", 0.7463, 0.8346, 0.8011], ["O", 0.2026, 0.4655, 0.6823], ["O", 0.6057, 0.3184, 0.8127], ["Ga", 0.4299, 0.6801, 0.8379], ["O", 0.8544, 0.322, 0.6909], ["O", 0.9665, 0.7591, 0.8957], ["O", 0.6325, 0.1005, 0.7854], ["O", 0.9161, 0.6714, 0.7412], ["Ga", 0.3394, 0.0106, 0.9488], ["La", 0.6377, 0.4691, 0.9294], ["La", 0.0216, 0.2739, 0.6571], ["O", 0.9008, 0.11, 0.8094], ["Ga", 0.7914, 0.4822, 0.8173], ["O", 0.493, 0.4807, 0.6279], ["La", 0.9426, 0.86, 0.6617], ["La", 0.9164, 0.0146, 0.7313], ["O", 0.7809, 0.24, 0.8633], ["O", 0.17, 0.3424, 0.965], ["O", 0.5965, 0.2848, 0.898], ["O", 0.3241, 0.1655, 0.6277], ["O", 0.6612, 0.8269, 0.9633], ["O", 0.3978, 0.9725, 0.8556]]}, "definitions": "The barrier for holes is the channel's valence edge less the insulator's, and that for electrons is the insulator's conduction edge less the channel's. By our own rule, the glass's valence edge passes over one filled level for every 20 anions, which in oxides usually puts it 0.2 to 0.7 eV under the highest, and with nitrogen can put it further. Its conduction edge passes over up to as many empty levels that are spread over fewer than ten atoms.", "run_times": ["r²SCAN and HSE06 on the channel's crystal (8 atoms): 8 s on 16 vCPUs (Intel Xeon).", "melt, quench and vibrations of the glass with PET-MAD, 6 runs (100 atoms): 925 to 2,149 s each on 4 vCPUs (AMD EPYC, Intel Xeon).", "r²SCAN relaxation of the glass in the DFT code, 6 runs (100 atoms): 144 to 600 s each on 16 vCPUs (AMD EPYC).", "levels of the glass in the DFT code, once with HSE06 and twice with dielectric-dependent PBE0, 6 runs (100 atoms): 343 to 1,923 s each on 16 vCPUs (AMD EPYC, Intel Xeon).", "melt and quench of the insulator on the channel with PET-MAD, 10 runs (275 atoms): 836 to 1,544 s each on 16 vCPUs (AMD EPYC, Intel Xeon).", "r²SCAN relaxation of the stack in the DFT code, 10 runs (371 atoms): 251 to 523 s each on 16 vCPUs (AMD EPYC, Intel Xeon)."]}